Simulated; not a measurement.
{"formula": "MnAl2I2Br6", "space_group": "C2/m", "property": "effective masses", "method": {"name": "r²SCAN+U+rVV10 without spin–orbit coupling or phonons, as the bare bands' conductivity masses, averaged over each edge's carriers at 300 K", "program": "The DFT code and BoltzTraP2 26.3.1"}, "notes": ["A carrier's mass is the harmonic mean over directions.", "The distance to the next band is the least at one k-point, among the states within 0.1 eV of the edge.", "Spin–orbit coupling on its heavy atoms can change the masses markedly.", "The moments are held in their order, which a real crystal may have lost at 300 K. Another order, even of nearly the same energy, can halve or double a heavy mass.", "Values are capped at 50 mₑ. A heavier mass is only rough, and the interpolation's noise can make it far too light.", "These masses can depend strongly on the U, and with the same U two codes differed by a quarter in one of our tests. Real carriers in such a crystal may hop as small polarons, which are left out.", "The remaining notes are on the crystal's structure and ground state.", "In our tests on five chlorides and bromides, the gap in r²SCAN with a U was up to 1.5 eV too narrow.", "With spin–orbit coupling a gap in r²SCAN+U+rVV10 is usually too narrow, so it needn't be nearer the real one than the gap without.", "r²SCAN+U+rVV10 can choose the wrong magnetic order, or give one to a crystal that really has none."], "caution": "Some of these results are doubtful; see the notes after them.", "structure": {"cell": {"a": 12.808, "b": 9.107, "c": 6.289, "beta": 93.19}, "sites": [["Mn", "2a", 0, 0, 0], ["Al", "4i", 0.1889, 0, 0.63], ["I", "4i", 0.3767, 0, 0.7505], ["Br", "4i", 0.1801, 0, 0.2591], ["Br", "8j", 0.0949, 0.1986, 0.7595]], "relaxed_in": "r²SCAN+U+rVV10 (U = 1.7 eV on Mn)", "starting_structure": "a calculated one from the Open Quantum Materials Database"}, "values": {"electron_mass_mₑ": 40, "electron_masses_by_direction_mₑ": {"at 3° from the normal to the bc plane": 19, "at 3° from c": "over 50", "along b": "over 50"}, "electron_density_of_states_mass_mₑ": 12, "effective_density_of_conduction_states_at_300_K_per_cm3": 1e+21, "distance_to_the_next_conduction_band_of_its_spin_eV": 0.04, "hole_mass_mₑ": 6.0, "hole_masses_by_direction_mₑ": {"at 11° from a": 4.2, "along b": 7.2, "at 11° from the normal to the ab plane": 7.8}, "hole_density_of_states_mass_mₑ": 6.9, "effective_density_of_valence_states_at_300_K_per_cm3": 4.6e+20, "distance_to_the_next_valence_band_of_its_spin_eV": 0.0}, "ground_state": {"method": "r²SCAN+U+rVV10", "program": "dft", "energy_above_hull_meV_per_atom": 9, "magnetic_order": "antiferromagnetic", "kind_of_order_is_decided_in_this_method": false}, "notes_on_the_results": {"notes": ["Electrons: 18.6 mₑ at 3° from the normal to the bc plane, 97 at 3° from c and 99 along b, with a harmonic mean of 40.4. Their density-of-states mass, with all bands and valleys, is 11.8 mₑ. At the edge's own wavevector, the next band of its spin lies 0.15 eV higher. Among the states within 0.1 eV of the edge, that vertical distance falls to about 0.04 eV.", "The magnetic cell is twice as large as the crystal's primitive cell. That folds the bands, so the next band can be the same one, brought from another wavevector.", "The remaining notes are on the crystal's structure and ground state.", "The magnetic order is undecided, since the lowest states are too close to rank with confidence.", "The gap depends on the order: in r²SCAN+U+rVV10 and on the same k-points, another state, with a net moment of 5.0 μB per formula unit, has a gap that is 0.16 eV narrower."], "on_the_method": {"known_error": "We have no test on magnets or on bands as narrow as its electrons' and holes', whose masses depend strongly on the functional and the U, and whose real carriers often hop as small polarons."}}, "run_times": {"this_property": ["r²SCAN+U+rVV10 single point with band energies, 5 runs (22 atoms, 4×4×4 k-mesh, spin-polarised): from 19 s (bands at 32 k-points) to 3.2 min (bands at 268 k-points) on 16 vCPUs, summing to 9.0 min.", "BoltzTraP2, band interpolation and Boltzmann transport (22 atoms, 24 bands, 484 irreducible k-points): 6 s on 4 vCPUs (AMD EPYC).", "Together these used 2.4 vCPU-hours."]}}